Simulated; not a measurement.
{"property": "migration barrier of a dopant or an impurity", "host": "La2O3", "host_structure": "hexagonal", "guest": "As", "defect": "interstitial As", "charge": 3, "unpaired_electrons": 0, "choice_of_charge": "A rough first look in r²SCAN tried the charges +5, +3, +1 and −1. This one was taken as the lowest of those over part of the gap. It needn't be the stable one at a given Fermi level.", "definition": "The highest point of the lowest path that was found on which the guest can travel without end in at least one direction, counted from the defect's lowest form (a form is a relaxed local minimum), at a fixed charge and spin. As for diffusion in equilibrium, the path needn't pass through that form, though a guest that starts there has to get out of it first. The guest may take a host atom's site while that atom stays beside it (within 3.3 Å for the lowest form, unless the path has a lower one, and about 4.7 Å on the way, or 0.3 Å more in the larger cell). It leaves out the energy to form the defect, and any trapping at others.", "method": "Plane-wave PAW DFT in our DFT code, on the host's r²SCAN lattice, with the supercell fixed and all atoms free. Forms were relaxed from many starts and joined by climbing-image elastic bands, in r²SCAN at 420 eV, in 90 sites with one mean-value k-point. The search then went on from its low forms and hops in 240 sites with the Γ point. In all it took 195 relaxations and 166 bands in r²SCAN. r²SCAN's barrier is from single points on the deciding structures, at 520 eV with one mean-value k-point. HSE06's adds to each of those the change from r²SCAN to HSE06 in the 240-site cell, where both relaxed the forms and the bands. That change is first tried in 90 sites, but this defect distorts too much of so small a cell. HSE06 had no search of its own. The barrier has no spin polarisation. Single points at 420 eV, with the searches' k-points, then tested the lowest form and the highest saddle against r²SCAN's triplet and, if that lay under 2.5 eV above, against a start with opposite spins. Warnings about magnetism can come from those. A charged cell has a uniform background, and no correction, which would nearly cancel in a barrier. There is no zero-point, thermal, spin–orbit or added dispersion term.", "known_errors": "Against measured barriers of interstitials, r²SCAN missed 13 in covalent semiconductors, mostly silicon, by 0.11 eV on average (at worst 0.75 too low); 5 of H, Li and He in TiO₂, SnO₂ and In₂O₃ by 0.42 eV on average (at worst 1.15 too low); and 10 loosely measured ones, most in nitrides, by 0.43 eV on average (at worst 1.15 too low). HSE06 did about as well. None was of a halogen or in HfO₂, ZrO₂ or Al₂O₃, and a measured barrier can include trapping or be along a harder direction. The search can miss a lower form or path. A second one, with other random starts and twice the effort, moved 3 of 97 barriers by over 0.1 eV. VASP, on the same structures, came within 0.02 eV of 18 r²SCAN barriers of closed-shell defects in hosts with a gap, on average, and 0.11 at worst.", "migration_barrier_eV": {"r2SCAN": 2.27, "HSE06": 2.2}, "r2SCAN_barrier_is_for_travel": "within the (0 0 1) plane", "directions": {"about": "These are r²SCAN's as relaxed, and those by extent count from form A. Directions and planes are in the conventional cell, and stand for their equivalents, which together may span more dimensions than one path does. All but the lowest had a lighter search, and so are upper bounds.", "r2SCAN_barriers_by_extent_of_travel_eV": {"within the (0 0 1) plane": 2.27, "in all three dimensions": 2.99}}, "path": {"about": "Structures and energies here are r²SCAN's as relaxed, before the final single points, and energies count from form A. A letter stands for all of a form's copies by symmetry, and a hop may be taken either way. Up to five of the lowest forms are listed, with those on the path. Other atoms than those named may lie well off their sites.", "forms": {"A": {"r2SCAN_energy_eV": 0.0, "is": "As between the sites. Nearest to the guest are 3 O at 1.77 to 1.79 Å."}, "B": {"r2SCAN_energy_eV": 0.68, "is": "As between the sites, with a displaced La atom 2.9 Å from it. Nearest to the guest are 3 O at 1.76 to 1.80 Å."}, "C": {"r2SCAN_energy_eV": 0.79, "is": "As between the sites. Nearest to the guest are 3 O at 1.78 to 1.86 Å."}, "D": {"r2SCAN_energy_eV": 0.89, "is": "As 1.0 Å from a site of La, with a displaced La atom 2.9 Å from it. Nearest to the guest are 3 O at 1.76 to 1.80 Å."}, "E": {"r2SCAN_energy_eV": 1.02, "is": "As between the sites, with a displaced La atom 2.9 Å from it. Nearest to the guest are 3 O at 1.76 to 1.81 Å."}, "F": {"r2SCAN_energy_eV": 1.2, "is": "As 0.8 Å from a site of O, with a displaced O atom 1.8 Å from it. Nearest to the guest are 3 O at 1.75 to 1.78 Å."}}, "hops": [{"hop": 1, "between": ["F", "A"], "largest_moves": "As by 1.4 Å and O by 1.3 Å", "r2SCAN_energies_along_it_eV": [1.2, 1.34, 2.27, 1.55, 0.47, 0.0], "is_the_highest": true}, {"hop": 2, "between": ["A", "A"], "largest_moves": "As by 0.7 Å", "r2SCAN_energies_along_it_eV": [0.0, 0.1, 0.45, 0.2, 0.04, 0.0]}], "a_sequence_of_hops_that_repeats": [1, 1, 2], "at_the_highest_saddle": "Nearest to the guest are 2 O at 1.70 to 1.71 Å.", "in_HSE06": "Its value is from another path than this one, which comes close in r²SCAN."}, "r2SCAN_as_relaxed_by_sites_in_the_supercell_eV": {"90": 2.11, "240": 2.27, "90, for the larger cell's form and saddle": 2.35}, "structures": {"about": "The cells are the host's r²SCAN ones. The atoms are those within 4.5 Å of the guest, in Å from it, as r²SCAN relaxed them. The saddle needn't lie beside the lowest form.", "space_group": "P-3m1 (164)", "conventional_cell_ang": [[3.936, 0.0, 0.0], [-1.968, 3.408, 0.0], [0.0, 0.0, 6.124]], "supercell_ang": [[15.743, 0.0, 0.0], [-7.872, 13.634, 0.0], [0.0, 0.0, 18.372]], "lowest_form": ["As 0.00 0.00 0.00", "O 0.00 -1.30 -1.21", "O -1.46 -0.58 0.87", "O 1.46 -0.58 0.87", "O 2.08 1.78 -0.90", "O -2.08 1.78 -0.90", "La 0.00 -1.87 2.36", "La 2.23 -0.35 -1.99", "La -2.23 -0.35 -1.99", "O 0.00 3.02 0.90", "La 2.00 1.95 1.60", "La -2.00 1.95 1.60", "O 0.00 0.81 3.20", "O 0.00 0.96 -3.17", "La 0.00 2.94 -1.54", "O 0.00 -3.72 0.97", "La 0.00 -3.79 -1.50", "O -3.88 -1.46 -0.86", "O 3.88 -1.46 -0.86", "La -3.92 -1.55 1.56", "La 3.92 -1.55 1.56"], "highest_saddle": ["As 0.00 0.00 0.00", "O -0.75 -1.39 -0.64", "O 0.57 -0.43 1.55", "O 2.31 -1.20 -0.82", "O 0.85 1.82 -1.93", "La 1.02 -0.42 -2.61", "La 0.84 2.13 2.05", "La -1.45 -1.86 2.00", "O -0.98 2.91 0.79", "O -3.03 -0.53 0.88", "O -1.40 0.47 -3.19", "O -1.41 0.89 3.16", "La 2.80 -1.57 1.58", "La -3.17 -0.42 -1.64", "La -1.19 2.99 -1.66", "O -3.09 1.82 -0.91", "La -3.09 1.82 1.52", "O 2.59 2.94 0.79", "O -1.27 -3.82 0.86", "O 2.84 0.78 3.00", "O 0.75 -2.81 -3.12", "O 0.74 -2.90 3.06", "La -1.19 -3.88 -1.61", "La 2.80 3.03 -1.66"]}, "warnings_in_any_run_including_those_set_aside": {"cutoff_below_recommended": "The cutoff of 420 eV is below the recommended 500 eV.", "neb_end_point": "The last end point is at least 0.105 eV higher than another geometry on the same side of the energy maximum, so the barrier from this end point is underestimated.", "barrier_in_doubt": "The path is highest at an end point, so it has no barrier, to the accuracy of force_tolerance.", "lost_moment": "An atom or the cell lost its initial magnetic moment."}, "run_times": ["a first look at one charge, with several r²SCAN relaxations side by side, in our DFT code (91 atoms): 282 s on 16 vCPUs (AMD EPYC).", "a stretch of the search, which is many r²SCAN relaxations and elastic bands, in our DFT code, 8 runs (91 to 241 atoms): 1,540 to 7,424 s each on 16 vCPUs (AMD EPYC).", "r²SCAN single point, in our DFT code, 2 runs (91 atoms): 35 to 44 s each on 16 vCPUs (AMD EPYC).", "r²SCAN single point, at the higher cutoff and on the finer mesh, in our DFT code, 4 runs (241 atoms): 89 to 179 s each on 16 vCPUs (AMD EPYC).", "relaxations in r²SCAN and then in HSE06, in our DFT code (91 atoms): 119 s on 16 vCPUs (AMD EPYC).", "elastic bands in r²SCAN and then in HSE06, with their ends' relaxations, in our DFT code, 3 runs (91 atoms): 724 to 1,484 s each on 16 vCPUs (AMD EPYC).", "HSE06 single point, in our DFT code (91 atoms): 106 s on 16 vCPUs (AMD EPYC).", "r²SCAN single points that test a closed shell against spin-polarised states, in our DFT code, 2 runs (91 to 241 atoms): 98 to 400 s each on 16 vCPUs (AMD EPYC).", "r²SCAN and HSE06 single points that test a closed shell against spin-polarised states, in our DFT code (91 atoms): 343 s on 16 vCPUs (AMD EPYC).", "relaxations in r²SCAN and then in HSE06, in the larger supercell, in our DFT code (241 atoms): 635 s on 16 vCPUs (Intel Xeon).", "elastic bands in r²SCAN and then in HSE06, with their ends' relaxations, in the larger supercell, in our DFT code, 3 runs (241 atoms): 1,616 to 1,839 s each on 16 vCPUs (Intel Xeon).", "HSE06 single point, in the larger supercell, in our DFT code (241 atoms): 241 s on 16 vCPUs (Intel Xeon)."]}